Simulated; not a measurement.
{"formula": "CuInMo2O8", "space_group": "C2/c", "property": "electric field gradients and quadrupole couplings", "method": {"name": "r²SCAN", "program": "dft", "known_error": "In our tests on 74 crystals, 83 quadrupole couplings of various elements lay typically 10% from the measured ones, and within 25% four times in five, though small ones can be far off."}, "notes": ["The gradients are for atoms at rest. Vzz is the tensor's principal value of largest size. A coupling is the size of eQVzz/h, for the isotope's tabulated quadrupole moment Q (Stone, IAEA, INDC(NDS)-0833, 2021). A site's number counts its element's sites in the structure's order.", "Spin–orbit coupling is left out, which can move the gradients at and beside In. In our tests it moved some heavy elements' by next to nothing, and Bi's in Bi₂Se₃ by over half.", "The remaining notes are on the crystal's structure and ground state.", "r²SCAN puts Cu's and Ag's filled d levels too high, so such a compound's gap is typically 0.8 to 1.5 eV too narrow, and can close."], "caution": "Some of these results are doubtful; see the notes after them.", "structure": {"cell": {"a": 9.552, "b": 11.612, "c": 4.94, "beta": 91.05}, "sites": [["Cu", "4e", 0, 0.1559, 0.25], ["In", "4e", 0, 0.6571, 0.25], ["Mo", "8f", 0.2398, 0.0915, 0.7515], ["O", "8f", 0.1175, 0.1883, 0.5927], ["O", "8f", 0.1299, 0.3152, 0.1018], ["O", "8f", 0.1456, 0.4489, 0.5556], ["O", "8f", 0.1397, 0.0518, 0.0567]], "relaxed_in": "r²SCAN", "starting_structure": "a measured one from the Crystallography Open Database"}, "values": {"sites": {"Cu": {"Vzz_1e21_V_per_m2": -1.1, "asymmetry": 0.06, "Vzz_axis": "at 36° to its shortest bond (to O)", "isotope": "63Cu", "quadrupole_coupling_size_MHz": 5.86, "highest_NQR_line_MHz": 2.93}, "In": {"Vzz_1e21_V_per_m2": 4.96, "asymmetry": 0.64, "isotope": "115In", "quadrupole_coupling_size_MHz": 92.6, "highest_NQR_line_MHz": 14.9}, "Mo": {"Vzz_1e21_V_per_m2": 7.54, "asymmetry": 0.88, "isotope": "95Mo", "quadrupole_coupling_size_MHz": 4.01, "highest_NQR_line_MHz": 1.08}, "O1": {"Vzz_1e21_V_per_m2": -2.79, "asymmetry": 0.63, "isotope": "17O", "quadrupole_coupling_size_MHz": 1.72, "highest_NQR_line_MHz": 0.485}, "O2": {"Vzz_1e21_V_per_m2": -2.56, "asymmetry": 0.79, "isotope": "17O", "quadrupole_coupling_size_MHz": 1.59, "highest_NQR_line_MHz": 0.435}, "O3": {"Vzz_1e21_V_per_m2": 5.71, "asymmetry": 0.9, "isotope": "17O", "quadrupole_coupling_size_MHz": 3.53, "highest_NQR_line_MHz": 0.951}, "O4": {"Vzz_1e21_V_per_m2": -3.96, "asymmetry": 0.99, "isotope": "17O", "quadrupole_coupling_size_MHz": 2.45, "highest_NQR_line_MHz": 0.649}}}, "ground_state": {"method": "r²SCAN", "program": "dft", "energy_above_hull_meV_per_atom": 0, "magnetic_order": "none"}, "notes_on_the_results": {"notes": ["By Löwdin's projections, Cu's d orbitals hold 9.58 electrons, and dxy + dx²−y² − (dxz + dyz)/2 − dz² is −0.01, with z along the axis of Vzz. These counts move charge from anions to cations, so they compare only between sites with like neighbours, and to about 0.03 electron. A positive imbalance makes Vzz more positive, but uneven p orbitals, which aren't counted, often outweigh it.", "Where the asymmetry is near 1, Vzz's sign and axis say little."]}, "run_times": {"this_property": ["r²SCAN single point with electric field gradients (24 atoms, 144 k-points): 13 s on 16 vCPUs (AMD EPYC).", "r²SCAN single point (24 atoms, 144 k-points): 10 s on 16 vCPUs (AMD EPYC).", "Together these used 6.1 vCPU-minutes."]}}